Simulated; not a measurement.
{"formula": "TiSnO3", "space_group": "P4mm", "property": "surface energy and band edges", "of": {"face": "(1 0 0)", "termination": "half a plane of SnO, with TiO2 at 1.90 Å beneath it as cut"}, "method": {"name": "r²SCAN on a slab, with HSE06 for the band edges that are marked so", "program": "dft", "known_error": "In our tests on ten faces, ionisation energies were on average 0.4 eV off in HSE06 and 0.8 in r²SCAN, and up to 1.1 and 1.7 too low (MgO), and seven faces' affinities 0.3 and 0.4 eV off on average, and up to 0.9 and 1.2; the surface energy is untested."}, "notes": ["The cut leaves half of one plane on each side, and a face that ends in a whole plane can have very different values.", "The slab is bare and stoichiometric. A learned potential (PET-OMat) chose its cut and starting positions, from which r²SCAN relaxed it, with its middle held. A reconstruction may have been missed.", "The values leave out spin–orbit coupling.", "The remaining notes are on the crystal's structure and ground state.", "The gap in r²SCAN is typically 20 to 30% too narrow, by our tests."], "structure": {"cell": {"a": 3.805, "c": 4.579}, "sites": [["Ti", "1a", 0, 0, 0], ["Sn", "1b", 0.5, 0.5, 0.4241], ["O", "1a", 0, 0, 0.6272], ["O", "2c", 0.5, 0, 0.1272]], "relaxed_in": "r²SCAN", "starting_structure": "a calculated one from the Alexandria database", "slab": {"atoms": 60, "thickness_A": 22.8, "surface_cell": {"a": 3.81, "b": 9.16, "gamma": 90.0}}}, "values": {"surface_energy_J_per_m2": 0.71, "ionisation_energy_eV": 4.68, "electron_affinity_eV": 3.43, "ionisation_energy_hse06_eV": 4.95, "electron_affinity_hse06_eV": 2.82, "gap_at_face_eV": 1.25, "tensile_surface_stress_averaged_over_directions_N_per_m": 1.9, "outer_atoms_move_out_from_slab_middle_A": {"Sn": -0.1, "O": -0.18}}, "ground_state": {"method": "r²SCAN", "program": "dft", "energy_above_hull_meV_per_atom": 94, "magnetic_order": "none"}, "notes_on_the_results": {"notes": ["The cut breaks 5.7 Sn–O (2.34 Å) and 5.7 Ti–O (1.99 Å) bonds per nm², besides 11.5 Sn–O (2.85 Å) contacts, for the two new faces together.", "Another cut of this face gives 0.74 J/m², as the mean of its two sides.", "The remaining notes are on the crystal's structure and ground state.", "Another structure of this formula, one from the Materials Project in space group R-3, lies 83 meV per atom below the crystal."]}, "run_times": {"this_property": ["The learned potential PET-OMat, first guess at the structure, which DFT may not use (5 atoms): 10 s on 4 vCPUs (AMD EPYC).", "The learned potential PET-OMat, screening and relaxations of candidate slabs, 4 runs (at most 128 atoms): from 63 s (1 face) to 7.0 min (12 faces) on 16 vCPUs, summing to 12 min.", "r²SCAN single point, 12 runs: from 9 s (10 atoms, 1,800 k-points) to 60 s (50 atoms, 120 k-points, cell with vacuum) on 16 vCPUs, summing to 6.3 min.", "r²SCAN single point, 9 runs: from 6 s (5 atoms, 210 k-points) to 1.7 min (60 atoms, 6 k-points, cell with vacuum) on 4 vCPUs (Intel Xeon), summing to 4.5 min.", "r²SCAN relaxation in a fixed cell, 8 runs (cell with vacuum): from 22 s (20 atoms, 20 k-points, 7 steps) to 2.3 min (100 atoms, 4 k-points, 9 steps) on 16 vCPUs, summing to 7.9 min.", "r²SCAN single point with band energies, 4 runs (cell with vacuum): from 32 s (30 atoms, 30 k-points, bands at 33 k-points) to 1.8 min (60 atoms, 18 k-points, bands at 21 k-points) on 16 vCPUs, summing to 4.8 min.", "r²SCAN single point with band energies, 2 runs (5 atoms, bands at 1 k-point): 5 s (216 k-points) and 5 s (108 k-points) on 4 vCPUs (Intel Xeon).", "HSE06 single point with band energies (5 atoms, 216 k-points, bands at 1 k-point): 8 s on 16 vCPUs (Intel Xeon).", "HSE06 single point, 4 runs (cell with vacuum): from 20 s (20 atoms, 12 k-points) to 3.0 min (60 atoms, 6 k-points) on 16 vCPUs, summing to 6.1 min.", "Together these used 10 vCPU-hours.", "These runs were for 5 cuts of its faces together."]}}